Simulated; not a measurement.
{"formula": "K4H2S", "space_group": "I4_1/amd", "property": "electric field gradients and quadrupole couplings", "method": {"name": "r²SCAN+rVV10", "program": "dft", "known_error": "In our tests on 74 crystals, 83 quadrupole couplings of various elements lay typically 10% from the measured ones, and within 25% four times in five, though small ones can be far off."}, "notes": ["The gradients are for atoms at rest. Vzz is the tensor's principal value of largest size. A coupling is the size of eQVzz/h, for the isotope's tabulated quadrupole moment Q (Stone, IAEA, INDC(NDS)-0833, 2021).", "Our tests had no ²H.", "The remaining notes are on the crystal's structure and ground state.", "The gap in r²SCAN+rVV10 is typically 20 to 30% too narrow, by our tests."], "values": {"sites": {"K": {"Vzz_1e21_V_per_m2": -1.76, "asymmetry": 0.73, "Vzz_axis": "at 41° to the line to its nearest atom, an H", "isotope": "39K", "quadrupole_coupling_size_MHz": 2.56, "highest_NQR_line_MHz": 1.39}, "H": {"Vzz_1e21_V_per_m2": -0.051, "asymmetry": 0.47, "isotope": "2H", "quadrupole_coupling_size_MHz": 0.0035, "highest_NQR_line_MHz": 0.0031}, "S": {"Vzz_1e21_V_per_m2": -0.21, "asymmetry": 0.0, "isotope": "33S", "quadrupole_coupling_size_MHz": 0.345, "highest_NQR_line_MHz": 0.172}}}, "structure": {"origin_choice": 2, "cell": {"a": 9.27, "c": 8.939}, "sites": [["K", "16h", 0, 0.0719, 0.6948], ["H", "8c", 0, 0, 0], ["S", "4b", 0, 0.25, 0.375]], "relaxed_in": "r²SCAN+rVV10", "starting_structure": "a calculated one from the Alexandria database"}, "ground_state": {"method": "r²SCAN+rVV10", "program": "dft", "energy_above_hull_meV_per_atom": 39, "magnetic_order": "none"}, "run_times": {"this_property": ["r²SCAN+rVV10 single point with electric field gradients (14 atoms, 5×5×5 k-mesh): 15 s on 4 vCPUs (AMD EPYC)."]}}